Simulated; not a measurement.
{"material": "amorphous Si₇₃Ca₂₇ oxide", "nominal_atomic_percent": {"Ca": 9.89, "O": 63.37, "Si": 26.74}, "how_its_cells_were_made": "The learned potential PET-MAD-S 1.6 cooled 6 melts of about 101 atoms (starting temperature 3500 to 4300 K) at 77 to 95 K/ps, with its pressure corrected to DFT's, to 45% of their starting temperature, and then to 300 K in a few ps. VASP, in r²SCAN+rVV10 without spin, then relaxed each glass's atoms and volume at 0 K. Springs kept the hot anions from pairing. So fast a quench leaves more disorder than a real glass has, and the composition may really crystallise or unmix.", "cell": "Number 1 of 6. One cell's values scatter about the glass's.", "atoms_in_the_cell": {"Ca": 10, "O": 64, "Si": 27}, "structure": {"method": "A learned potential's quench, last relaxed in r²SCAN+rVV10 by our DFT code.", "cubic_cell_side_angstrom": 11.048, "positions_angstrom": {"Ca": [[6.44, 4.69, 0.66], [5.17, 10.98, 8.51], [10.66, 2.07, 7.35], [4.19, 4.79, 3.88], [3.15, 2.31, 5.97], [1.98, 5.3, 7.38], [3.21, 5.32, 0.27], [7.85, 7.27, 2.48], [8.47, 3.44, 3.95], [7.27, 0.48, 5.51]], "O": [[4.84, 4.48, 10.01], [7.13, 0.31, 0.64], [4.9, 6.35, 5.55], [7.33, 7.32, 5.51], [0.32, 0.26, 5.89], [3.75, 3.9, 7.56], [4.8, 7.33, 8.06], [6.64, 2.35, 2.4], [1.73, 1.81, 7.95], [2.72, 10.25, 6.32], [2.35, 10.63, 1.69], [7.11, 10.49, 7.63], [10.84, 8.53, 2.3], [7.77, 3.31, 10.68], [4.88, 0.51, 6.19], [8.96, 1.46, 2.03], [8.27, 1.36, 8.8], [8.53, 10.01, 9.86], [1.15, 7.0, 3.91], [10.41, 4.37, 4.59], [10.23, 2.58, 9.8], [3.39, 6.27, 2.52], [1.73, 3.06, 10.35], [9.47, 1.63, 4.98], [2.74, 7.62, 6.53], [0.08, 0.54, 3.14], [4.08, 7.7, 10.72], [3.79, 10.46, 3.92], [6.13, 9.23, 10.6], [10.23, 7.37, 10.99], [9.32, 6.24, 6.81], [10.91, 4.82, 11.02], [6.74, 5.19, 4.04], [10.97, 0.1, 0.61], [4.49, 0.98, 1.89], [9.82, 10.85, 7.61], [10.99, 4.46, 7.82], [8.58, 5.64, 1.08], [7.28, 2.71, 5.82], [1.2, 9.02, 0.01], [6.76, 5.1, 6.8], [8.17, 9.01, 1.29], [2.11, 0.39, 10.22], [9.24, 8.9, 6.36], [3.05, 9.07, 8.65], [1.28, 6.68, 1.25], [0.63, 9.08, 7.46], [4.92, 8.95, 5.86], [2.16, 4.48, 5.31], [9.1, 5.75, 9.4], [1.04, 2.36, 4.67], [5.99, 7.0, 1.23], [2.51, 6.41, 9.24], [4.44, 2.56, 4.07], [9.57, 7.31, 4.29], [0.17, 9.19, 4.93], [6.08, 2.9, 8.21], [8.55, 3.73, 8.02], [7.13, 11.02, 3.39], [0.08, 2.56, 1.3], [4.57, 3.76, 1.75], [4.64, 9.33, 1.71], [3.98, 1.98, 9.34], [1.41, 4.58, 2.88]], "Si": [[9.63, 5.86, 10.96], [10.51, 1.13, 1.77], [4.64, 3.46, 8.81], [7.41, 0.89, 2.14], [8.92, 7.44, 5.8], [5.27, 8.28, 0.62], [2.2, 9.04, 7.24], [3.58, 7.57, 9.19], [0.9, 4.03, 4.38], [10.95, 1.16, 4.61], [4.4, 7.57, 6.5], [7.07, 3.55, 7.12], [10.99, 8.07, 3.85], [0.34, 7.95, 0.87], [2.34, 1.8, 9.42], [6.5, 5.92, 5.43], [4.96, 2.41, 2.55], [1.83, 6.16, 2.71], [4.13, 10.34, 5.48], [9.6, 5.17, 7.99], [8.43, 10.8, 8.47], [1.42, 10.58, 0.37], [10.64, 9.86, 6.43], [3.85, 10.6, 2.3], [8.61, 2.72, 9.55], [7.57, 9.86, 0.13], [0.2, 3.27, 10.9]]}}, "density": {"method": "The volume that VASP's r²SCAN+rVV10 gave after the learned potential's quench.", "known_error": "It was 4% from the measured density (root mean square) in 45 oxide glasses and dense films.", "g_per_cm3": 2.69}, "thermal_conductivity": {"method": "Calculated by the harmonic theory of Allen and Feldman, in r²SCAN+rVV10 without spin, by our plane-wave PAW DFT code. That relaxed the cell's atoms again at its volume, to 0.003 eV/Å, and found its force constants by perturbation theory, at 500 eV and Γ. They were interpolated to 4×4×4 wavevectors, with the long-ranged forces of the Born charges. A mode's diffusivity sums its couplings to the others by the heat flux, and we gave that sum's delta function a Gaussian's standard deviation of 1.4 meV, which is four spacings of the lower half of the modes. The modes have Bose–Einstein statistics, and the structure is frozen at every temperature. Anharmonicity, the long free paths of sound waves, any electrons' heat and a film's interfaces are left out.", "known_error": "It usually reads low, and it failed its check on films. For about 55 bulk oxide glasses at room temperature, it gave a median 0.8 of the measured value, and 0.65 to 1.1 for eight in ten. About a quarter of those were measured as diffusivities, which we multiplied by our own heat capacities. For 19 oxide and nitride films the median was 0.8 too, but that range was 0.5 to 1.6, and it predicted the changes between one laboratory's films no better than assuming none. In–Zn and In–Ga–Zn oxides read 0.45 to 0.75, and no oxide of Hf or Zr could be checked. Other temperatures are nearly unchecked, and the cold values can be much lower still, as Si₃N₄'s was at 100 K.", "at_300_k_w_per_m_k": 0.846, "along_x_y_and_z_at_300_k_w_per_m_k": [0.853, 0.779, 0.907], "by_temperature_w_per_m_k": {"100 K": 0.442, "150 K": 0.603, "200 K": 0.712, "250 K": 0.789, "300 K": 0.846, "400 K": 0.925, "500 K": 0.973, "600 K": 1.01}}, "dielectric_response": {"method": "Perturbation theory in r²SCAN+rVV10 by our DFT code, on a shifted 2×2×2 mesh, with the ions' part from the harmonic modes at Γ. One soft mode can dominate that part in a cell.", "known_error": "These weren't themselves checked against measurements. In 356 oxide cells both constants were a median 2% above those of a method in VASP, whose static constant erred by about 25% against measured oxides. That one was 1.6 to 1.8 times too high for five of nine films with much La or Zr, and only 0.4 to 0.6 of the four highest measured constants, those of Nb₂O₅, SrTa₂O₆, LaLuO₃ and a bismuth borate.", "electronic_dielectric_constant": 2.53, "static_dielectric_constant": 7.7, "mean_born_charges_e": {"Ca": 2.36, "O": -1.71, "Si": 3.17}}, "run_times": ["r²SCAN+rVV10 relaxation, perturbation theory with a field and Allen–Feldman sums in our DFT code (101 atoms): 413 s on 16 vCPUs (AMD EPYC)."]}